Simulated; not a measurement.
{"formula": "K3Ge2I7", "space_group": "I4/mmm", "property": "relaxed structure and formation energy", "method": {"name": "r²SCAN+rVV10", "program": "our DFT code"}, "notes": ["A learned potential took the relaxation's first steps, and DFT finished it. No distortion of lower symmetry was looked for, except any that an order of spins or orbitals brings, so the crystal may be unstable against one.", "The values with spin–orbit coupling rest on a further run, with no atom moved. All the others leave it out. In our tests on six compounds, our DFT code and VASP differed by 0.01 eV per atom on average in the coupling's effect on the formation energy.", "The hull is built from a list of measured and predicted phases of these elements, in the same method. Most of those were relaxed by a learned potential and then loosely by DFT, which in a few left the potential's cell as it was.", "A label such as K1 counts that element's sites, in the structure's order.", "The formation energy is relative to bcc K, diamond Ge and solid I₂.", "Our list of phases has no other structure of this formula, so none was compared.", "With spin–orbit coupling a gap in r²SCAN+rVV10 is usually too narrow, so it needn't be nearer the real one than the gap without."], "caution": "Some of these results are doubtful; see the notes after them.", "structure": {"cell": {"a": 5.811, "c": 29.08}, "sites": [["K", "2a", 0, 0, 0], ["K", "4e", 0, 0, 0.1771], ["Ge", "4e", 0, 0, 0.3954], ["I", "2b", 0, 0, 0.5], ["I", "4e", 0, 0, 0.2962], ["I", "8g", 0, 0.5, 0.0989]], "relaxed_in": "r²SCAN+rVV10", "before_relaxation": {"source": "a calculated one from the Alexandria database", "space_group": "I4/mmm", "cell": {"a": 5.935, "c": 29.575}, "sites": [["K", "2a", 0, 0, 0], ["K", "4e", 0, 0, 0.1773], ["Ge", "4e", 0, 0, 0.3955], ["I", "2b", 0, 0, 0.5], ["I", "4e", 0, 0, 0.2971], ["I", "8g", 0, 0.5, 0.0992]]}}, "values": {"formation_energy_eV_per_atom": -0.942, "energy_above_hull_meV_per_atom": 61, "cohesive_energy_eV_per_atom": 2.7, "band_gap_eV": 0.85, "gap_is_direct": true, "least_direct_gap_eV": 0.85, "density_g_per_cm3": 3.89, "volume_Å3_per_atom": 40.92, "magnetic_order": "none", "formation_energy_with_spin_orbit_eV_per_atom": -0.929, "band_gap_with_spin_orbit_eV": 0.73, "least_direct_gap_with_spin_orbit_eV": 0.73, "dimensions_of_bonding": 3, "is_polar": false, "nearest_neighbours_Å": {"Ge–I": 2.88, "K–I": 3.46}, "neighbours": {"K1": "12 I (8 at 4.09 and 4 at 4.11 Å) [KI₁₂ cuboctahedron]", "K2": "9 I (1 at 3.46, 4 at 3.69 and 4 at 4.18 Å)", "Ge": "6 I (1 at 2.88, 4 at 2.91 and 1 at 3.04 Å) [GeI₆ octahedron, angles 87 to 93°]", "I1": "2 Ge at 3.04 Å (180° apart) and 4 K at 4.11 Å", "I2": "1 Ge at 2.88 Å and 5 K (1 at 3.46 and 4 at 4.18 Å)", "I3": "2 Ge at 2.91 Å (173° apart) and 4 K (2 at 3.69 and 2 at 4.09 Å)"}, "lowest_mixture_of_other_formulas": [{"formula": "KGeI3", "space_group": "Pnma", "share_of_atoms": 0.833, "formation_energy_eV_per_atom": -0.866, "structure_is_by_analogy": true}, {"formula": "KI", "space_group": "Fm-3m", "share_of_atoms": 0.167, "formation_energy_eV_per_atom": -1.693, "structure_is_from": "the Materials Project"}], "energy_above_that_mixture_meV_per_atom": 61}, "notes_on_the_results": {"notes": ["Through its 6 I, Ge shares corners with 5 Ge (Ge–I–Ge 173 to 180°). That count leaves out K.", "No moments survive from a start with parallel spins.", "The band gap is direct, at the zone-boundary point k = (0.5, 0.5, 0). Here k is in the reciprocal axes of the conventional cell.", "At its size, the gap in r²SCAN+rVV10 is typically 20 to 40% too narrow, by our tests, and can be under half the real one."], "on_the_method": {"known_error": "On compounds with a large volume per atom in our tests, it missed measured formation enthalpies by 0.06 eV per atom and volumes by 1.7% on average. Its competing phases and elements may have used any of our builds. Put on one zero, their energies agreed within 0.13 meV per atom in nine of ten, but about one magnetic run in fifty ended in another state."}}, "run_times": {"relaxation_and_ground_state": ["The learned potential PET-MAD, first guess at the structure, which DFT may not use (12 atoms): 10 s on 4 vCPUs (Intel Xeon).", "Our DFT code, r²SCAN+rVV10 single point, 2 runs (12 atoms, 25 k-points): 10 s and 18 s (spin-polarised) on 4 vCPUs (Intel Xeon).", "Our DFT code, r²SCAN+rVV10 relaxation (12 atoms, 25 k-points, 7 steps): 26 s on 4 vCPUs (Intel Xeon).", "Our DFT code, r²SCAN+rVV10 relaxation (12 atoms, 100 k-points, 5 steps): 10 s on 16 vCPUs (Intel Xeon).", "Our DFT code, r²SCAN+rVV10 single point with band energies, 2 runs (12 atoms, 64 k-points): 7 s (bands at 49 k-points) and 10 s (bands at 23 k-points) on 16 vCPUs.", "Our DFT code, r²SCAN+rVV10 single point with band energies, 2 runs (12 atoms, 64 k-points): 18 s (bands at 5 k-points) and 20 s (bands at 7 k-points) on 4 vCPUs (Intel Xeon).", "Our DFT code, r²SCAN+rVV10+SOC single point with band energies, 2 runs (12 atoms, 25 k-points): 17 s (bands at 6 k-points) and 20 s (with a search for the band edges over many further k-points) on 16 vCPUs (Intel Xeon).", "Together these used 24 vCPU-minutes."]}}